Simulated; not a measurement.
{"material": "amorphous Hf₁O₁.₇₁N₀.₁₉ on GaSb", "family": "amorphous insulators on silicon, germanium and other cubic channels", "design": {"channel": "GaSb", "host": "Hf", "guest": "Hf", "share": 0.3, "nitrogen": 0.1}, "what": "one periodic stack of amorphous Hf₁O₁.₇₁N₀.₁₉ and GaSb(001), with two interfaces", "formula": "Ga48Hf53N12O100Sb40", "method": "A stack is periodic, with two abrupt interfaces on GaSb(001), and has no native oxide, interlayer, hydrogen or fixed charge. Both of the channel's faces end in Ga. The insulator has just enough extra anions to take the electrons of the faces' cut bonds. The insulator was melted and quenched between the faces by the learned potential PET-MAD, with every mass set to 25 u, under restraints that keep the channel whole, its back bonds free of anions, the anions apart and the film unpolarised. Then r²SCAN relaxed it for up to about eight steps at one k-point, with the channel's inner planes held, and lined up the two sides by the potentials at their atoms. The insulator's edges are medians over 6 cells of the glass alone, which PET-MAD quenched and r²SCAN relaxed. They are from PBE0 with 1/ε∞ of exact exchange, in one snapshot of PET-MAD's zero-point and 300 K vibrations. The channel's edges are HSE06's at r²SCAN's lattice, with the valence edge raised as spin–orbit coupling raises r²SCAN's. The code is our DFT code, but for the channel's lattice and spin–orbit shift and the glass's ε∞, which are VASP's.", "check_against_measurements": {"summary": "This method failed its check, against internal photoemission from one group on 12 channels and photoemission from seven groups on silicon. Between channels, a change in the insulator's conduction edge over the channel's valence edge was 0.68 eV off (root mean square), where 0.5 was allowed and predicting no change gives 0.70. A change of insulator was 0.69 eV off for electrons, against 0.64, and 0.87 for holes, against 0.92. Without silica, both were about twice as far off as predicting no change. Against internal photoemission, the conduction edges of insulators other than silica lay 0.5 eV too low on silicon, on average, and 0.5 eV too high on germanium. Barriers for holes were 0.7 eV too high on average, and Al₂O₃'s and HfO₂'s on silicon 0.9 to 2.3 eV too high. Nine of the alloy channels weren't compared, SiGe among them. The channel's gap, which the barrier for electrons subtracts, is unchecked, as are the density, the permittivity and the bonds.", "properties": {}}, "caveats": ["The potential feels no long-range field, and it sets where the ions near the interface end up, and so the interface's dipole. Melting eight pairs again in r²SCAN moved their mean barriers by up to 0.7 eV, and the standard errors leave that out.", "A stack has a gap if r²SCAN gives it over 0.3 eV at its one k-point. The others are averaged in, and the mean is unsound if they are the majority.", "By our own rule, a cell is partly crystallised if its cations' strongest Bragg peak is over half a perfect crystal's. Glassy ones have 0.15 to 0.4 of it, and some lie between.", "The hybrid's gaps of these glasses can miss those of real films by about 2 eV either way. Silica's is 9.9 eV against a measured 8.9 (Afanas'ev and Stesmans, 2000)."], "this_stack": {"electron_barrier_ev": 1.813, "hole_barrier_ev": 2.967, "r2scan_gap_at_one_k_point_ev": 1.054}, "mean_of_all_stacks": {"electron_barrier_ev": 2.028, "hole_barrier_ev": 2.752, "percent_with_a_gap": 90.0}, "partly_crystallised": false, "strongest_bragg_peak_of_the_cations": 0.181, "mean_atom_of_the_channel_faces": {"bonds_to_insulator_anions": 2.125, "bonds_to_insulator_cations": 0.25, "bonds_along_the_face": 0.0, "share_with_under_four_bonds": 0.125}, "largest_force_left_ev_angstrom": 0.096, "quench_ps": 13.8, "structure_from_learned_potential": {"lattice_angstrom": [[12.272, 0.0, 0.0], [0.0, 12.272, 0.0], [0.0, 0.0, 31.991]], "sites_fractional": [["Ga", 0.0289, 0.0289, 0.4641], ["Ga", 0.2347, 0.2484, 0.4788], ["Ga", 0.9399, 0.4808, 0.4765], ["Ga", 0.2803, 0.7789, 0.4861], ["Ga", 0.4617, 0.997, 0.4798], ["Ga", 0.8071, 0.2338, 0.4957], ["Ga", 0.4726, 0.4574, 0.4793], ["Ga", 0.7482, 0.7488, 0.4855], ["Sb", 0.1169, 0.3901, 0.4355], ["Sb", 0.3622, 0.1284, 0.4276], ["Sb", 0.1349, 0.8664, 0.4314], ["Sb", 0.3772, 0.6244, 0.4365], ["Sb", 0.6344, 0.3562, 0.4392], ["Sb", 0.873, 0.1327, 0.4269], ["Sb", 0.6178, 0.879, 0.4391], ["Sb", 0.8584, 0.6313, 0.428], ["Ga", 0.0062, 0.2581, 0.3837], ["Ga", 0.2471, 0.9964, 0.3817], ["Ga", 0.0002, 0.7475, 0.3838], ["Ga", 0.2502, 0.5045, 0.3858], ["Ga", 0.5042, 0.2527, 0.3858], ["Ga", 0.7445, 0.9966, 0.3852], ["Ga", 0.5015, 0.7485, 0.3866], ["Ga", 0.7369, 0.49, 0.3852], ["Sb", 0.125, 0.125, 0.3357], ["Sb", 0.375, 0.375, 0.3357], ["Sb", 0.125, 0.625, 0.3357], ["Sb", 0.375, 0.875, 0.3357], ["Sb", 0.625, 0.125, 0.3357], ["Sb", 0.875, 0.375, 0.3357], ["Sb", 0.625, 0.625, 0.3357], ["Sb", 0.875, 0.875, 0.3357], ["Ga", 0.0, 0.0, 0.2877], ["Ga", 0.25, 0.25, 0.2877], ["Ga", 0.0, 0.5, 0.2877], ["Ga", 0.25, 0.75, 0.2877], ["Ga", 0.5, 0.0, 0.2877], ["Ga", 0.75, 0.25, 0.2877], ["Ga", 0.5, 0.5, 0.2877], ["Ga", 0.75, 0.75, 0.2877], ["Sb", 0.125, 0.375, 0.2398], ["Sb", 0.375, 0.125, 0.2398], ["Sb", 0.125, 0.875, 0.2398], ["Sb", 0.375, 0.625, 0.2398], ["Sb", 0.625, 0.375, 0.2398], ["Sb", 0.875, 0.125, 0.2398], ["Sb", 0.625, 0.875, 0.2398], ["Sb", 0.875, 0.625, 0.2398], ["Ga", 0.0, 0.25, 0.1918], ["Ga", 0.25, 0.0, 0.1918], ["Ga", 0.0, 0.75, 0.1918], ["Ga", 0.25, 0.5, 0.1918], ["Ga", 0.5, 0.25, 0.1918], ["Ga", 0.75, 0.0, 0.1918], ["Ga", 0.5, 0.75, 0.1918], ["Ga", 0.75, 0.5, 0.1918], ["Sb", 0.125, 0.125, 0.1439], ["Sb", 0.375, 0.375, 0.1439], ["Sb", 0.125, 0.625, 0.1439], ["Sb", 0.375, 0.875, 0.1439], ["Sb", 0.625, 0.125, 0.1439], ["Sb", 0.875, 0.375, 0.1439], ["Sb", 0.625, 0.625, 0.1439], ["Sb", 0.875, 0.875, 0.1439], ["Ga", 0.9992, 0.0014, 0.0953], ["Ga", 0.2605, 0.2412, 0.0943], ["Ga", 0.9994, 0.4981, 0.0955], ["Ga", 0.2493, 0.7576, 0.0942], ["Ga", 0.5004, 0.9975, 0.0944], ["Ga", 0.7515, 0.2482, 0.0993], ["Ga", 0.5017, 0.4985, 0.096], ["Ga", 0.7459, 0.7548, 0.0945], ["Sb", 0.1292, 0.37, 0.0477], ["Sb", 0.3648, 0.1038, 0.0436], ["Sb", 0.123, 0.8826, 0.0438], ["Sb", 0.3888, 0.6371, 0.0479], ["Sb", 0.6222, 0.3617, 0.0507], ["Sb", 0.9014, 0.1593, 0.0539], ["Sb", 0.632, 0.8856, 0.0437], ["Sb", 0.8724, 0.6242, 0.0492], ["Ga", 0.0118, 0.2892, 0.9852], ["Ga", 0.1844, 0.0307, 0.9828], ["Ga", 0.023, 0.7204, 0.0027], ["Ga", 0.2181, 0.5431, 0.017], ["Ga", 0.5276, 0.2015, 0.0055], ["Ga", 0.7633, 0.051, 0.0114], ["Ga", 0.4858, 0.7722, 0.994], ["Ga", 0.7753, 0.463, 0.0094], ["O", 0.2391, 0.2327, 0.5428], ["Hf", 0.2694, 0.7419, 0.7553], ["Hf", 0.0461, 0.55, 0.7286], ["O", 0.5498, 0.8061, 0.6661], ["O", 0.2206, 0.32, 0.9213], ["O", 0.0605, 0.1182, 0.8661], ["Hf", 0.4153, 0.736, 0.6346], ["N", 0.41, 0.8372, 0.9501], ["O", 0.8481, 0.8199, 0.5268], ["O", 0.8373, 0.1343, 0.8811], ["O", 0.7314, 0.3335, 0.8893], ["O", 0.1165, 0.3157, 0.8239], ["O", 0.2881, 0.5077, 0.8229], ["Hf", 0.1518, 0.6337, 0.5755], ["Hf", 0.8971, 0.5838, 0.836], ["Hf", 0.733, 0.3445, 0.7376], ["Hf", 0.6456, 0.0912, 0.6843], ["Hf", 0.5278, 0.5432, 0.7129], ["O", 0.6868, 0.6009, 0.6964], ["Hf", 0.3622, 0.0734, 0.7307], ["Hf", 0.3585, 0.9859, 0.567], ["O", 0.5483, 0.7243, 0.5931], ["O", 0.5257, 0.3168, 0.6563], ["Hf", 0.7258, 0.2229, 0.8375], ["N", 0.2069, 0.5875, 0.7417], ["O", 0.1217, 0.1358, 0.4883], ["Hf", 0.1431, 0.2684, 0.6895], ["Hf", 0.2783, 0.5638, 0.6781], ["O", 0.8827, 0.527, 0.5988], ["Hf", 0.4148, 0.9091, 0.8143], ["N", 0.7248, 0.6401, 0.527], ["N", 0.0487, 0.1274, 0.7017], ["O", 0.9912, 0.0017, 0.5207], ["O", 0.3623, 0.6163, 0.8871], ["Hf", 0.3903, 0.2269, 0.6498], ["O", 0.9651, 0.7641, 0.9529], ["O", 0.7189, 0.1879, 0.7282], ["N", 0.7693, 0.1155, 0.5327], ["O", 0.2641, 0.9513, 0.8458], ["N", 0.9865, 0.2885, 0.925], ["O", 0.079, 0.1378, 0.9751], ["O", 0.6563, 0.4831, 0.6063], ["O", 0.575, 0.8615, 0.8019], ["Hf", 0.6519, 0.3212, 0.6192], ["O", 0.8871, 0.3867, 0.9831], ["Hf", 0.5498, 0.824, 0.909], ["O", 0.275, 0.9995, 0.6862], ["Hf", 0.9495, 0.4104, 0.5632], ["O", 0.5936, 0.2473, 0.8066], ["O", 0.4076, 0.123, 0.6017], ["O", 0.157, 0.7136, 0.8082], ["O", 0.6647, 0.9304, 0.9187], ["O", 0.537, 0.5475, 0.8168], ["Hf", 0.8751, 0.9515, 0.6662], ["O", 0.6546, 0.1489, 0.6241], ["Hf", 0.4331, 0.4978, 0.8569], ["Hf", 0.7274, 0.9399, 0.7749], ["Hf", 0.8539, 0.4057, 0.9179], ["O", 0.2249, 0.4157, 0.6573], ["Hf", 0.0315, 0.8258, 0.9053], ["N", 0.9078, 0.5812, 0.6892], ["O", 0.8486, 0.885, 0.6093], ["O", 0.3021, 0.1642, 0.8568], ["O", 0.0162, 0.7126, 0.5963], ["Hf", 0.2995, 0.9094, 0.9114], ["O", 0.9783, 0.7261, 0.8521], ["O", 0.3857, 0.3361, 0.4968], ["O", 0.3931, 0.8987, 0.7472], ["O", 0.1288, 0.6236, 0.9874], ["Hf", 0.8098, 0.6764, 0.7325], ["Hf", 0.6257, 0.1002, 0.5627], ["O", 0.1188, 0.4715, 0.5745], ["Hf", 0.336, 0.2191, 0.9144], ["O", 0.9738, 0.6996, 0.7515], ["Hf", 0.0276, 0.8062, 0.7949], ["Hf", 0.6031, 0.5903, 0.5634], ["O", 0.7459, 0.3813, 0.6735], ["O", 0.2098, 0.7079, 0.5286], ["O", 0.7978, 0.334, 0.8], ["O", 0.275, 0.645, 0.616], ["O", 0.4227, 0.0727, 0.7928], ["Hf", 0.4175, 0.2465, 0.5472], ["O", 0.9486, 0.1632, 0.7922], ["O", 0.9626, 0.0701, 0.5946], ["O", 0.1132, 0.6314, 0.6732], ["O", 0.3635, 0.336, 0.5972], ["O", 0.3755, 0.4774, 0.7237], ["Hf", 0.6752, 0.8284, 0.619], ["O", 0.9693, 0.5645, 0.5282], ["O", 0.8667, 0.8854, 0.8048], ["O", 0.6064, 0.9848, 0.7336], ["Hf", 0.0993, 0.3674, 0.8827], ["O", 0.0595, 0.9614, 0.8129], ["O", 0.9373, 0.4136, 0.8573], ["O", 0.4821, 0.1129, 0.6873], ["O", 0.8489, 0.0601, 0.9593], ["O", 0.118, 0.3824, 0.7398], ["O", 0.1925, 0.7777, 0.8962], ["Hf", 0.199, 0.3378, 0.5976], ["Hf", 0.8649, 0.6691, 0.5596], ["N", 0.441, 0.325, 0.8751], ["O", 0.5984, 0.7075, 0.9572], ["O", 0.2122, 0.2088, 0.6351], ["O", 0.5517, 0.4915, 0.9053], ["O", 0.2992, 0.0662, 0.9396], ["N", 0.6211, 0.7094, 0.8714], ["Hf", 0.0959, 0.1128, 0.5502], ["O", 0.1192, 0.5279, 0.8832], ["Hf", 0.9037, 0.1506, 0.73], ["N", 0.8806, 0.364, 0.5089], ["Hf", 0.6205, 0.6831, 0.8081], ["Hf", 0.4397, 0.2223, 0.821], ["O", 0.9068, 0.3171, 0.734], ["O", 0.7515, 0.0675, 0.8138], ["O", 0.6114, 0.1709, 0.888], ["O", 0.5771, 0.2703, 0.5645], ["Hf", 0.2651, 0.4356, 0.7675], ["O", 0.4948, 0.5189, 0.531], ["Hf", 0.5713, 0.3278, 0.9126], ["O", 0.3596, 0.3115, 0.7845], ["O", 0.043, 0.265, 0.5746], ["O", 0.8412, 0.1225, 0.6672], ["Hf", 0.9316, 0.2115, 0.6254], ["Hf", 0.1344, 0.9815, 0.7091], ["O", 0.3629, 0.896, 0.5094], ["O", 0.3591, 0.7581, 0.8082], ["Hf", 0.2195, 0.6398, 0.8602], ["N", 0.4784, 0.0822, 0.5293], ["O", 0.8229, 0.5638, 0.8937], ["O", 0.9823, 0.5058, 0.7866], ["O", 0.1448, 0.8481, 0.7473], ["O", 0.3044, 0.2218, 0.7068], ["O", 0.8299, 0.3103, 0.5975], ["O", 0.2032, 0.0107, 0.5696], ["Hf", 0.9873, 0.1044, 0.9227], ["O", 0.7647, 0.6873, 0.6146], ["O", 0.8437, 0.9928, 0.7315], ["Hf", 0.7145, 0.076, 0.922], ["O", 0.6658, 0.9411, 0.5739], ["O", 0.1235, 0.9528, 0.9333], ["O", 0.705, 0.9502, 0.6618], ["O", 0.9368, 0.9528, 0.89], ["O", 0.651, 0.1302, 0.9791], ["O", 0.211, 0.0673, 0.7624], ["O", 0.4703, 0.2605, 0.9552], ["O", 0.4471, 0.9211, 0.8763], ["O", 0.3794, 0.8748, 0.6083], ["O", 0.0253, 0.3237, 0.6515], ["Hf", 0.8549, 0.9747, 0.5537], ["Hf", 0.7831, 0.533, 0.6499], ["Hf", 0.6659, 0.6024, 0.9169], ["O", 0.4485, 0.5767, 0.6583], ["Hf", 0.1822, 0.0769, 0.8249], ["Hf", 0.9722, 0.3409, 0.7945], ["O", 0.3364, 0.7299, 0.6944], ["O", 0.8514, 0.7943, 0.6872], ["O", 0.5997, 0.4241, 0.7424], ["O", 0.6962, 0.7911, 0.7469], ["Hf", 0.9167, 0.0311, 0.8339], ["N", 0.7762, 0.6243, 0.7962], ["Hf", 0.5358, 0.8309, 0.7269], ["O", 0.5179, 0.6762, 0.7496], ["O", 0.0335, 0.8869, 0.6708], ["O", 0.7181, 0.4706, 0.955], ["Hf", 0.9871, 0.7226, 0.6582]]}, "structure_after_r2scan": {"lattice_angstrom": [[12.272, 0.0, 0.0], [0.0, 12.272, 0.0], [0.0, 0.0, 31.991]], "sites_fractional": [["Ga", 0.0286, 0.0229, 0.4617], ["Ga", 0.2336, 0.2421, 0.4775], ["Ga", 0.9424, 0.4782, 0.476], ["Ga", 0.2806, 0.773, 0.4852], ["Ga", 0.4625, 0.9918, 0.4779], ["Ga", 0.808, 0.2286, 0.4951], ["Ga", 0.4723, 0.4553, 0.4784], ["Ga", 0.7494, 0.7435, 0.4852], ["Sb", 0.1187, 0.3889, 0.4356], ["Sb", 0.3636, 0.1253, 0.4267], ["Sb", 0.1364, 0.8621, 0.4309], ["Sb", 0.3785, 0.6219, 0.436], ["Sb", 0.6341, 0.3557, 0.4391], ["Sb", 0.8751, 0.1302, 0.4259], ["Sb", 0.6198, 0.8758, 0.439], ["Sb", 0.8593, 0.6281, 0.4277], ["Ga", 0.007, 0.2586, 0.3835], ["Ga", 0.2457, 0.9949, 0.3813], ["Ga", 0.9994, 0.746, 0.3836], ["Ga", 0.2498, 0.5045, 0.3854], ["Ga", 0.5044, 0.2528, 0.3853], ["Ga", 0.7441, 0.9956, 0.3849], ["Ga", 0.5016, 0.7475, 0.3863], ["Ga", 0.7364, 0.4888, 0.3847], ["Sb", 0.125, 0.125, 0.3357], ["Sb", 0.375, 0.375, 0.3357], ["Sb", 0.125, 0.625, 0.3357], ["Sb", 0.375, 0.875, 0.3357], ["Sb", 0.625, 0.125, 0.3357], ["Sb", 0.875, 0.375, 0.3357], ["Sb", 0.625, 0.625, 0.3357], ["Sb", 0.875, 0.875, 0.3357], ["Ga", 0.0, 0.0, 0.2877], ["Ga", 0.25, 0.25, 0.2877], ["Ga", 0.0, 0.5, 0.2877], ["Ga", 0.25, 0.75, 0.2877], ["Ga", 0.5, 0.0, 0.2877], ["Ga", 0.75, 0.25, 0.2877], ["Ga", 0.5, 0.5, 0.2877], ["Ga", 0.75, 0.75, 0.2877], ["Sb", 0.125, 0.375, 0.2398], ["Sb", 0.375, 0.125, 0.2398], ["Sb", 0.125, 0.875, 0.2398], ["Sb", 0.375, 0.625, 0.2398], ["Sb", 0.625, 0.375, 0.2398], ["Sb", 0.875, 0.125, 0.2398], ["Sb", 0.625, 0.875, 0.2398], ["Sb", 0.875, 0.625, 0.2398], ["Ga", 0.0, 0.25, 0.1918], ["Ga", 0.25, 0.0, 0.1918], ["Ga", 0.0, 0.75, 0.1918], ["Ga", 0.25, 0.5, 0.1918], ["Ga", 0.5, 0.25, 0.1918], ["Ga", 0.75, 0.0, 0.1918], ["Ga", 0.5, 0.75, 0.1918], ["Ga", 0.75, 0.5, 0.1918], ["Sb", 0.125, 0.125, 0.1439], ["Sb", 0.375, 0.375, 0.1439], ["Sb", 0.125, 0.625, 0.1439], ["Sb", 0.375, 0.875, 0.1439], ["Sb", 0.625, 0.125, 0.1439], ["Sb", 0.875, 0.375, 0.1439], ["Sb", 0.625, 0.625, 0.1439], ["Sb", 0.875, 0.875, 0.1439], ["Ga", 0.0017, 0.9998, 0.0951], ["Ga", 0.2589, 0.2424, 0.0941], ["Ga", 0.9981, 0.4988, 0.0952], ["Ga", 0.2495, 0.7572, 0.094], ["Ga", 0.5006, 0.9967, 0.0942], ["Ga", 0.753, 0.2475, 0.0991], ["Ga", 0.5017, 0.4982, 0.0962], ["Ga", 0.7474, 0.753, 0.0944], ["Sb", 0.1283, 0.3712, 0.0468], ["Sb", 0.3636, 0.1041, 0.0426], ["Sb", 0.1225, 0.8795, 0.0426], ["Sb", 0.389, 0.6356, 0.0472], ["Sb", 0.62, 0.3585, 0.0505], ["Sb", 0.9028, 0.1574, 0.0522], ["Sb", 0.6325, 0.8839, 0.0428], ["Sb", 0.868, 0.6198, 0.0472], ["Ga", 0.009, 0.2856, 0.9856], ["Ga", 0.1908, 0.029, 0.9825], ["Ga", 0.0213, 0.7162, 0.0024], ["Ga", 0.2191, 0.5434, 0.0153], ["Ga", 0.5284, 0.2001, 0.005], ["Ga", 0.7637, 0.0468, 0.0113], ["Ga", 0.4874, 0.7702, 0.9942], ["Ga", 0.7701, 0.4564, 0.0075], ["O", 0.2394, 0.2279, 0.5402], ["Hf", 0.2695, 0.7371, 0.7543], ["Hf", 0.045, 0.5442, 0.7282], ["O", 0.5469, 0.8053, 0.6656], ["O", 0.2235, 0.3154, 0.9193], ["O", 0.0623, 0.114, 0.8657], ["Hf", 0.4142, 0.7321, 0.634], ["N", 0.4113, 0.8335, 0.9498], ["O", 0.8488, 0.8151, 0.5258], ["O", 0.8381, 0.1299, 0.8801], ["O", 0.7322, 0.3318, 0.886], ["O", 0.1175, 0.3102, 0.8233], ["O", 0.2882, 0.5042, 0.8221], ["Hf", 0.1514, 0.6281, 0.5747], ["Hf", 0.8983, 0.5784, 0.8365], ["Hf", 0.7331, 0.3406, 0.737], ["Hf", 0.6451, 0.0858, 0.6835], ["Hf", 0.5266, 0.5396, 0.7129], ["O", 0.6866, 0.5963, 0.6961], ["Hf", 0.361, 0.069, 0.7299], ["Hf", 0.3579, 0.9804, 0.5649], ["O", 0.5477, 0.7191, 0.5931], ["O", 0.5253, 0.309, 0.6543], ["Hf", 0.724, 0.2168, 0.8369], ["N", 0.2061, 0.5823, 0.7403], ["O", 0.1198, 0.1319, 0.4855], ["Hf", 0.1447, 0.2638, 0.6887], ["Hf", 0.2786, 0.5584, 0.6771], ["O", 0.8805, 0.5206, 0.5977], ["Hf", 0.4153, 0.9059, 0.8137], ["N", 0.7242, 0.635, 0.5266], ["N", 0.0465, 0.1245, 0.6987], ["O", 0.9882, 0.9987, 0.5181], ["O", 0.3606, 0.6112, 0.8866], ["Hf", 0.3901, 0.2186, 0.648], ["O", 0.9646, 0.7607, 0.9521], ["O", 0.7201, 0.1851, 0.7259], ["N", 0.7674, 0.108, 0.5313], ["O", 0.2663, 0.9499, 0.845], ["N", 0.9863, 0.2828, 0.9246], ["O", 0.0837, 0.1346, 0.9739], ["O", 0.6575, 0.4757, 0.6046], ["O", 0.5761, 0.8588, 0.8014], ["Hf", 0.6526, 0.3142, 0.6182], ["O", 0.8874, 0.3888, 0.9813], ["Hf", 0.5524, 0.8204, 0.9093], ["O", 0.272, 0.9944, 0.6855], ["Hf", 0.9498, 0.4039, 0.5629], ["O", 0.595, 0.2366, 0.8035], ["O", 0.4093, 0.1152, 0.5998], ["O", 0.1587, 0.7068, 0.8072], ["O", 0.6654, 0.9296, 0.917], ["O", 0.5361, 0.5439, 0.8144], ["Hf", 0.8738, 0.9453, 0.6657], ["O", 0.6546, 0.1424, 0.6232], ["Hf", 0.4344, 0.4951, 0.8561], ["Hf", 0.7291, 0.9348, 0.7751], ["Hf", 0.8533, 0.4004, 0.9168], ["O", 0.2274, 0.4106, 0.6564], ["Hf", 0.0338, 0.8222, 0.9055], ["N", 0.9082, 0.5754, 0.6881], ["O", 0.8467, 0.8806, 0.6086], ["O", 0.3063, 0.1614, 0.8558], ["O", 0.0165, 0.7068, 0.5963], ["Hf", 0.3005, 0.9044, 0.911], ["O", 0.9805, 0.7206, 0.8514], ["O", 0.3899, 0.3318, 0.495], ["O", 0.3941, 0.8951, 0.7458], ["O", 0.1281, 0.6223, 0.9855], ["Hf", 0.8101, 0.6708, 0.7321], ["Hf", 0.6237, 0.094, 0.5618], ["O", 0.1197, 0.4663, 0.5732], ["Hf", 0.3403, 0.2161, 0.9138], ["O", 0.9749, 0.695, 0.7505], ["Hf", 0.0295, 0.8005, 0.7948], ["Hf", 0.6028, 0.5857, 0.5632], ["O", 0.7459, 0.3761, 0.6725], ["O", 0.2091, 0.7016, 0.5277], ["O", 0.7982, 0.3263, 0.7989], ["O", 0.2755, 0.6391, 0.6147], ["O", 0.4219, 0.0692, 0.7914], ["Hf", 0.418, 0.2421, 0.5453], ["O", 0.9535, 0.157, 0.7905], ["O", 0.964, 0.065, 0.5924], ["O", 0.1136, 0.6258, 0.6721], ["O", 0.3624, 0.3283, 0.5957], ["O", 0.3751, 0.475, 0.7236], ["Hf", 0.6732, 0.8234, 0.6185], ["O", 0.9685, 0.561, 0.5275], ["O", 0.8697, 0.8811, 0.8037], ["O", 0.6102, 0.9801, 0.7329], ["Hf", 0.0993, 0.3606, 0.8825], ["O", 0.0622, 0.9564, 0.8123], ["O", 0.9376, 0.407, 0.8565], ["O", 0.4809, 0.1039, 0.6858], ["O", 0.8514, 0.0571, 0.9588], ["O", 0.1189, 0.3771, 0.7391], ["O", 0.1937, 0.7734, 0.8948], ["Hf", 0.1977, 0.3318, 0.5968], ["Hf", 0.865, 0.6639, 0.5595], ["N", 0.4463, 0.3234, 0.8737], ["O", 0.6004, 0.7037, 0.9567], ["O", 0.2137, 0.2023, 0.6341], ["O", 0.5516, 0.4918, 0.9031], ["O", 0.3023, 0.0631, 0.9375], ["N", 0.6222, 0.7039, 0.8714], ["Hf", 0.0948, 0.1076, 0.5475], ["O", 0.1168, 0.5215, 0.8823], ["Hf", 0.9026, 0.147, 0.729], ["N", 0.8831, 0.3595, 0.5078], ["Hf", 0.6213, 0.6794, 0.8081], ["Hf", 0.4414, 0.2199, 0.8199], ["O", 0.9077, 0.3136, 0.7329], ["O", 0.7553, 0.0634, 0.8125], ["O", 0.614, 0.1696, 0.8878], ["O", 0.5777, 0.265, 0.5631], ["Hf", 0.2649, 0.4314, 0.7673], ["O", 0.4945, 0.5188, 0.5296], ["Hf", 0.5763, 0.3296, 0.9132], ["O", 0.3617, 0.307, 0.7826], ["O", 0.0443, 0.2586, 0.5724], ["O", 0.8418, 0.1165, 0.6655], ["Hf", 0.9364, 0.204, 0.6249], ["Hf", 0.1326, 0.9782, 0.709], ["O", 0.3644, 0.8906, 0.5072], ["O", 0.3603, 0.7558, 0.8066], ["Hf", 0.2179, 0.6338, 0.8603], ["N", 0.4781, 0.0781, 0.527], ["O", 0.8248, 0.5593, 0.8942], ["O", 0.9804, 0.5003, 0.7859], ["O", 0.1447, 0.8432, 0.7465], ["O", 0.3052, 0.2168, 0.7054], ["O", 0.8333, 0.3018, 0.597], ["O", 0.2029, 0.0053, 0.5654], ["Hf", 0.9896, 0.0995, 0.9231], ["O", 0.7638, 0.6823, 0.6141], ["O", 0.843, 0.989, 0.7307], ["Hf", 0.7161, 0.0745, 0.9224], ["O", 0.6615, 0.9353, 0.5734], ["O", 0.1267, 0.948, 0.933], ["O", 0.7041, 0.945, 0.661], ["O", 0.9394, 0.9483, 0.8894], ["O", 0.652, 0.1281, 0.9788], ["O", 0.2091, 0.0644, 0.7614], ["O", 0.4722, 0.259, 0.9543], ["O", 0.4477, 0.9097, 0.8754], ["O", 0.3771, 0.867, 0.6053], ["O", 0.0333, 0.3202, 0.648], ["Hf", 0.8554, 0.9698, 0.5527], ["Hf", 0.7818, 0.5278, 0.6493], ["Hf", 0.6673, 0.5984, 0.9172], ["O", 0.4499, 0.5727, 0.6579], ["Hf", 0.1829, 0.0746, 0.8246], ["Hf", 0.972, 0.335, 0.7943], ["O", 0.3334, 0.7256, 0.6931], ["O", 0.8505, 0.7885, 0.6869], ["O", 0.5981, 0.417, 0.7402], ["O", 0.6968, 0.7847, 0.7475], ["Hf", 0.9192, 0.0267, 0.8338], ["N", 0.7774, 0.6193, 0.7965], ["Hf", 0.5375, 0.8281, 0.7266], ["O", 0.5171, 0.6738, 0.7486], ["O", 0.0326, 0.8823, 0.6703], ["O", 0.7087, 0.4523, 0.952], ["Hf", 0.9887, 0.718, 0.6582]]}, "definitions": "The barrier for holes is the channel's valence edge less the insulator's, and that for electrons is the insulator's conduction edge less the channel's. By our own rule, the glass's valence edge passes over one filled level for every 20 anions, which in oxides usually puts it 0.2 to 0.7 eV under the highest, and with nitrogen can put it further. Its conduction edge passes over up to as many empty levels that are spread over fewer than ten atoms.", "run_times": ["r²SCAN and HSE06 on the channel's crystal in our DFT code (8 atoms): 64 s on 16 vCPUs (AMD EPYC).", "melt, quench and vibrations of the glass with PET-MAD, 6 runs (99 atoms): 1,754 to 2,446 s each on 4 vCPUs (AMD EPYC).", "r²SCAN relaxation of the glass in our DFT code, 6 runs (99 atoms): 129 to 827 s each on 16 vCPUs (AMD EPYC, Intel Xeon).", "levels of the glass in our DFT code, once with HSE06 and twice with dielectric-dependent PBE0, 6 runs (99 atoms): 423 to 873 s each on 16 vCPUs (AMD EPYC, Intel Xeon).", "melt and quench of the insulator on the channel with PET-MAD, 10 runs (253 atoms): 480 to 1,538 s each on 16 vCPUs (AMD EPYC, Intel Xeon).", "r²SCAN relaxation of the stack in our DFT code, 10 runs (253 atoms): 360 to 1,052 s each on 16 vCPUs (AMD EPYC, Intel Xeon)."]}